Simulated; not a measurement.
{"title": "SiHSiH₃(g) + H* → SiH₂(SiH₃)*, at a surface Si atom at a step's edge on H-covered Si(001)-2×1 with unrebonded SB steps", "sort": "insertion in a surface bond", "process": "epitaxy on Si from the vapour, or its doping, pretreatment or contamination", "equation": "SiHSiH₃(g) + H* → SiH₂(SiH₃)*", "surface": "H-covered Si(001)-2×1 with unrebonded SB steps: a strip of the top layer, three dimers long, that repeats every eight surface spacings. The steps cross its dimer rows, and each atom of their edges keeps a dangling bond. Each dangling bond bears H. The site is a surface Si atom at a step's edge. In the equation, * marks a group on the surface.", "molecules": ["silylsilylene"], "series": [{"series": "insertion in a surface bond, as the face changes (reaction: SiHSiH₃(g) + H* → SiH₂(SiH₃)*; crystal: Si; cover of the other sites: H)", "what_changes": "the face", "here": "(001)-2×1 with unrebonded SB steps, at a surface Si atom at a step's edge"}, {"series": "insertion in a surface bond, as the reaction changes (crystal: Si; face: (001)-2×1 with unrebonded SB steps; cover of the other sites: H; at a surface Si atom at a step's edge)", "what_changes": "the reaction", "here": "SiHSiH₃(g) + H* → SiH₂(SiH₃)*"}], "method": {"slab": "The slab has 7 atomic layers, and was built at the bulk's r²SCAN+rVV10 lattice constants. Its lowest two layers are held, as is the underside's ending of H. The top's reconstruction and cover were chosen, and weren't tested against others. For this record DFT relaxed all but the 128 held atoms of the slab's 304 (Si₂₀₄H₁₀₀), in a periodic cell of 15.37 by 30.75 Å at 90° (4.73 nm²) that is 27.5 Å high.", "dft": "Plane-wave PAW DFT in our DFT code, with a cutoff of 510 eV (around which the plane waves fade out), the single k-point (0.25, 0.25), Gaussian smearing of 0.02 eV and a dipole correction. Each gas is one molecule in a box, at the same cutoff. Structures were converged on r²SCAN+rVV10's own forces, to 0.03 eV/Å unless a doubt says otherwise, by our optimiser, in which a learned potential only chooses the next point. Each energy is then a single point with a search for lower electronic states, magnetic ones included. The values in HSE06-D3(BJ), rev-vdW-DF2, RPBE and ωB97M-V are such single points on r²SCAN+rVV10's structures, and not those methods' own minima or saddles. RPBE has no dispersion term, so can put a state that dispersion binds, as it does a large adsorbed molecule, far too high.", "search": "Paths were searched with the potential PET-MAD (PET-MAD-S 1.6, learned from r²SCAN without spin), with D3(BJ) added. From 1 choice of reacting atoms it relaxed 112 poses with the bonds half made, tried to climb from 17 of them to saddles, and drove the bonds from 10 other starts, and found 13 paths, repeats included. One of the lowest paths was then tried in DFT. A lower path, or another reaction altogether, may exist. Any barrier between the gas and the path's start wasn't searched for in DFT.", "clusters": "A value “on a cluster” is the slab's in ωB97M-V, plus the named method's less ωB97M-V's on H14Si6, which is cut from each structure around the reacting atoms, with H on its 8 cut bonds. A gas is its own cluster. Those runs are our DFT code's, all-electron and scalar-relativistic, with the functionals in x2c-TZVPPall with added diffuse functions, and with no counterpoise correction. CCSD(T) is on restricted Hartree–Fock orbitals, with a frozen core and frozen natural orbitals, in x2c-TZVPPall, and MP2 adds the step to x2c-QZVPPall with diffuse functions, without extrapolating. Whatever the cluster leaves out, such as most of a molecule's binding by dispersion, stays the hybrid's. As a test of the cut, the change from r²SCAN+rVV10 to ωB97M-V in the reaction energy differs by 0.10 eV between cluster and slab, or 4% of that value.", "zero_point_terms": "They are harmonic, from the vibrations of 12 atoms at and around the reacting bonds, with all the others held. Each is for r²SCAN+rVV10's own states, and needn't suit a method whose value is between others."}, "known_errors": ["This sort of step hasn't been checked against measurements. Where 17 of our saddles' energies from the gas were set against experiments, mostly for small molecules on silicon and metals, r²SCAN+rVV10 was off by 0.38 eV on average (70% of their mean size), and too low in 16. On the same structures the error was 0.30 eV (55%) in rev-vdW-DF2, 0.28 eV (51%) in RPBE.", "In 94 random steps of this kind, a second search with two to four times the tries found a path more than 0.1 eV lower, or one with no barrier, in 6, where barriers averaged 1.0 eV. Six slower ones hadn't ended, and neither search can find a mechanism that wasn't among its routes.", "On our structures, mostly of non-metals, VASP's single points repeated 133 of r²SCAN+rVV10's barriers to 0.008 eV on average (1% of their mean size), and 159 reaction energies to 0.012 eV (1%). A finer k-mesh moved such values by under 0.01 eV on average (under 1%), and by 0.17 eV at most.", "Energies are electronic ones, extrapolated to no smearing, with no zero-point, thermal or entropy terms and no spin–orbit coupling. They hold for this slab and coverage, and the slab's size wasn't varied for this case."], "doubts": ["Some of these results are doubtful; see the notes after them."], "reacting_bonds": {"site_and_mechanism": "the Si atom enters the Si–H bond", "bonds_to_form": ["Si305–Si27", "Si305–H303"], "bonds_to_break": ["Si27–H303"]}, "outcome": "No barrier was found along this path. DFT followed it downhill to the reacted state. It starts 0.23 eV below the reactants apart, with the gas's nearest atom 2.8 Å from one of the surface's.", "values": [{"quantity": "barrier from the path's start to its end", "definition": "No saddle was found, in r²SCAN+rVV10. The other methods didn't test that.", "eV": {"r²SCAN+rVV10": 0.0}}, {"quantity": "reaction energy", "definition": "The energy of the path's end less that of the reactants apart. It's negative where the step releases energy. The product is the minimum in which this path ends, and may not be the lowest.", "eV": {"r²SCAN+rVV10": -2.58, "CCSD(T) on a cluster": -2.42, "HSE06-D3(BJ)": -2.73, "rev-vdW-DF2": -2.37, "RPBE": -1.8, "ωB97M-V": -2.36}, "agreement": "The slab's 4 methods with dispersion agree on the sign, and span 0.37 eV, or 14% of r²SCAN+rVV10's value. RPBE, without dispersion, has the same sign as r²SCAN+rVV10.", "zero_point_term_to_add_eV": {"r²SCAN+rVV10": 0.13}}, {"quantity": "reaction energy to the lowest product found", "definition": "The same equation's energy, to the lowest product found, which DFT relaxed from a like state that this or another case had reached on the same face. This case's series take this value. In it Si27 is bonded to Si59, Si3, Si305 and Si58; H303 is bonded to Si305; Si305 is bonded to H303, H310, Si306 and Si27.", "eV": {"r²SCAN+rVV10": -2.89, "HSE06-D3(BJ)": -3.07, "rev-vdW-DF2": -2.67, "RPBE": -1.96, "ωB97M-V": -2.72}, "agreement": "The slab's 4 methods with dispersion agree on the sign, and span 0.40 eV, or 14% of r²SCAN+rVV10's value. RPBE, without dispersion, has the same sign as r²SCAN+rVV10."}], "states": {"about": "All of these are r²SCAN+rVV10's, unless a key names another method. An atom's number is its place in the cell, and a bonded neighbour is any atom within about 1.3 times the sum of the covalent radii, which at a saddle can be a mere contact. Energies count from the surface before the step, with any arriving gas far away. Stiff vibrations are the harmonic ones above 1300 cm⁻¹, of the atoms around the reacting bonds alone. Bader's charges are left out where their basins were doubtful, and on a slab with covalent bonds between like atoms, where their signs can mislead. Löwdin's are on another scale, and are too positive by the electrons that their orbitals miss, as their mean shows. A slab's gap and edges are those of the whole thin slab at its k-points, surface states and underside included, so they aren't the material's own. Those points omit Γ, so they can overstate even the slab's gap, and serve only to compare states. Where a molecule has no bound empty level, its LUMO is a state of its box. The dipole is the whole cell's, and is positive where its positive end is on top.", "in_order": [{"state": "the surface before the step", "is": "a minimum", "lengths_Å": {"Si27–H303": 1.5}, "stiff_vibrations_per_cm": [2137, 2161], "bonded_neighbours_Å": {"Si27": "H303 1.50, Si59 2.34, Si3 2.36, Si58 2.36", "H303": "Si27 1.50"}, "loewdin_charges_e": {"Si27": 0.14, "H303": -0.05, "mean of all atoms": 0.04}, "gap_eV": {"r²SCAN+rVV10": 1.98, "HSE06-D3(BJ)": 2.43}, "band_edges_from_the_vacuum_eV": {"r²SCAN+rVV10": {"highest_filled": -5.4, "lowest_empty": -3.42}, "HSE06-D3(BJ)": {"highest_filled": -5.65, "lowest_empty": -3.22}}, "dipole_e_Å": 0.44}, {"state": "the arriving gas", "is": "a molecule of Si₂H₄", "stiff_vibrations_per_cm": [2036, 2134, 2197, 2212], "bonded_neighbours_Å": {"Si305": "H310 1.52, Si306 2.36"}, "loewdin_charges_e": {"Si305": 0.19, "mean of all atoms": 0.05}, "homo_lumo_gap_eV": {"r²SCAN+rVV10": 2.18, "HSE06-D3(BJ)": 2.6}}, {"state": "the path's start", "is": "no minimum, but the point from which DFT's free relaxation began, as the potential's search placed it", "energy_eV": -0.23, "lengths_Å": {"Si305–Si27": 4.18, "Si305–H303": 3.08, "Si27–H303": 1.51}}, {"state": "the path's end", "is": "a minimum", "energy_eV": -2.58, "lengths_Å": {"Si305–Si27": 2.37, "Si305–H303": 1.5, "Si27–H303": 2.95}, "stiff_vibrations_per_cm": [2145, 2156, 2166, 2183, 2225, 2241], "bonded_neighbours_Å": {"Si27": "Si59 2.36, Si3 2.37, Si58 2.37, Si305 2.37", "H303": "Si305 1.50", "Si305": "H310 1.49, H303 1.50, Si306 2.35, Si27 2.37"}, "loewdin_charges_e": {"Si27": 0.01, "H303": -0.07, "Si305": 0.22, "mean of all atoms": 0.04}, "gap_eV": {"r²SCAN+rVV10": 1.97, "HSE06-D3(BJ)": 2.43}, "dipole_e_Å": 0.37}]}, "structures": {"about": "Positions in Å of the reacting groups and the atoms that hold them, with the vacuum along +z. The slab is periodic in its plane, so two bonded atoms may be printed a cell apart. The minima and saddles are r²SCAN+rVV10's.", "the path's start": "Si3 8.40 15.40 15.01; Si27 7.75 13.49 13.79; Si58 5.76 13.48 12.50; Si59 9.61 13.37 12.35; H303 7.73 12.28 14.68; Si305 7.01 12.14 17.67; Si306 5.03 11.07 18.42; H307 3.70 11.49 17.93; H308 5.07 9.58 18.47; H309 5.15 11.55 19.84; H310 6.20 13.42 17.51", "the path's end": "Si3 8.40 15.47 14.95; Si27 7.72 13.47 13.86; Si58 5.77 13.48 12.52; Si59 9.59 13.34 12.41; H303 6.33 13.38 16.45; Si305 7.43 12.48 15.99; Si306 6.87 10.43 17.00; H307 5.79 9.67 16.34; H308 8.05 9.56 17.22; H309 6.39 10.87 18.34; H310 8.64 12.93 16.74"}, "notes_on_the_results": {"doubts": ["The single point of the arriving gas has a force of 0.20 eV/Å, where the run that made its structure had 0.01."]}, "run_times": ["relaxations with the learned potential PET-MAD and D3(BJ) (304 atoms): 45 s on 8 vCPUs (AMD EPYC).", "search for the step's paths with the learned potential PET-MAD and D3(BJ) (310 atoms): 13,788 s on 16 vCPUs (AMD EPYC).", "r²SCAN+rVV10 relaxation in our DFT code, with the learned potential PET-MAD choosing the steps, 5 runs (304 to 310 atoms): 172 to 1,050 s each on 16 vCPUs (AMD EPYC).", "a run of our DFT code that needed more memory, 10 runs (304 to 310 atoms): 125 to 359 s each on 16 vCPUs (AMD EPYC).", "r²SCAN+rVV10 single point in our DFT code, with a search for lower electronic states, 7 runs (304 to 310 atoms): 234 to 1,799 s each on 32 vCPUs (AMD EPYC, Intel Xeon).", "r²SCAN+rVV10 relaxation of a molecule in our DFT code, with the learned potential PET-MAD choosing the steps (6 atoms): 49 s on 8 vCPUs (AMD EPYC).", "r²SCAN+rVV10 single point of a molecule in our DFT code, with a search for lower electronic states (6 atoms): 43 s on 8 vCPUs (AMD EPYC).", "r²SCAN+rVV10 search for saddles and their ends in our DFT code, with the learned potential PET-MAD choosing the steps (310 atoms): 1,398 s on 16 vCPUs (AMD EPYC).", "rev-vdW-DF2 single point in our DFT code, with a search for lower electronic states, 3 runs (304 to 310 atoms): 209 to 526 s each on 32 vCPUs (Intel Xeon).", "RPBE single point in our DFT code, with a search for lower electronic states, 3 runs (304 to 310 atoms): 386 to 556 s each on 16 vCPUs (AMD EPYC, Intel Xeon).", "HSE06-D3(BJ) single point in our DFT code, with a search for lower electronic states, 2 runs (304 to 310 atoms): 48 to 55 s each on one H100.", "ωB97M-V single point in our DFT code, with a search for lower electronic states (310 atoms): 323 s on one H100.", "rev-vdW-DF2 single point of a molecule in our DFT code, with a search for lower electronic states (6 atoms): 20 s on 8 vCPUs (AMD EPYC).", "RPBE single point of a molecule in our DFT code, with a search for lower electronic states (6 atoms): 13 s on 8 vCPUs (AMD EPYC).", "HSE06-D3(BJ) single point of a molecule in our DFT code, with a search for lower electronic states (6 atoms): 22 s on 8 vCPUs (AMD EPYC).", "ωB97M-V single point of a molecule in our DFT code, with a search for lower electronic states (6 atoms): 44 s on 8 vCPUs (AMD EPYC).", "ωB97M-V single point in our DFT code, with a search for lower electronic states, 2 runs (304 to 310 atoms): 264 to 285 s each on one H200.", "HSE06-D3(BJ) single point in our DFT code, with a search for lower electronic states (310 atoms): 45 s on one H200.", "r²SCAN+rVV10 force constants by finite differences in our DFT code, 2 runs (304 to 310 atoms): 2,903 to 3,738 s each on 16 vCPUs (AMD EPYC, Intel Xeon).", "r²SCAN+rVV10 force constants by finite differences in our DFT code (6 atoms): 69 s on 8 vCPUs (AMD EPYC).", "single points of a molecule or a capped cluster in HSE06-D3(BJ), ωB97M-V, r²SCAN+rVV10, in a triple-zeta basis, in our DFT code, 3 runs (6 to 20 atoms): 4 to 18 s each on 8 vCPUs (AMD EPYC, Intel Xeon).", "CCSD(T) of a molecule or a capped cluster in a triple-zeta basis, with MP2 in a quadruple-zeta one, in our DFT code, 2 runs (6 to 14 atoms): 6 to 83 s each on 8 vCPUs (AMD EPYC, Intel Xeon).", "CCSD(T) of a molecule or a capped cluster in a triple-zeta basis, with MP2 in a quadruple-zeta one, in our DFT code (20 atoms): 68 s on 16 vCPUs (AMD EPYC)."]}